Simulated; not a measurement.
{"formula": "Cs2ZnPdF6", "space_group": "Fm-3m", "property": "Bader charges", "method": {"name": "r²SCAN, with Bader's analysis of the density", "program": "our DFT code", "known_error": "In our tests on over 100 crystals, our DFT code's and VASP's mean charges of an element differed by 0.01 e in the median, and by about 0.3 e at most, in perchlorates, where our DFT code's match a calculation with all the electrons."}, "notes": ["A Bader charge is not an oxidation state: in a salt it's usually smaller, and in an alloy it also counts how the atoms share the space.", "Our own script averages the atoms' charges, and gives any maximum of the density on a bond between two like atoms of a non-metal or metalloid to those atoms.", "The remaining notes are on the crystal's structure and ground state.", "r²SCAN can choose the wrong magnetic order, or give one to a crystal that really has none."], "caution": "The crystal's structure or ground state is in some doubt; see the notes after the results.", "structure": {"cell": {"a": 8.594}, "sites": [["Cs", "8c", 0.25, 0.25, 0.25], ["Zn", "4a", 0, 0, 0], ["Pd", "4b", 0.5, 0.5, 0.5], ["F", "24e", 0.2406, 0, 0]], "relaxed_in": "r²SCAN", "starting_structure": "a calculated one from the Alexandria database"}, "values": {"mean_charges_e": {"Cs": 0.92, "Zn": 1.52, "Pd": 1.29, "F": -0.78}, "mean_basin_volumes_Å3": {"Cs": 28.5, "Zn": 8.7, "Pd": 14.7, "F": 13.1}}, "ground_state": {"method": "r²SCAN", "program": "our DFT code", "energy_above_hull_meV_per_atom": 28, "magnetic_order": "antiferromagnetic"}, "notes_on_the_results": {"notes": ["The remaining notes are on the crystal's structure and ground state.", "Without a U, the gap in r²SCAN of a compound with moments on an open d shell can be several times too narrow."]}, "run_times": {"this_property": ["Our DFT code, r²SCAN single point with Bader charges (20 atoms, 108 k-points, spin-polarised): 54 s on 4 vCPUs (AMD EPYC)."]}}